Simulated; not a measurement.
{"material": "amorphous La₅₆Al₃₀Hf₁₄ oxide", "family": "amorphous high-κ oxides", "design": {"base": "La", "second": "Al", "second_percent": 30, "third": "Hf", "third_percent": 14, "fourth": null, "fourth_percent": 0, "nitrogen": 0}, "nominal_atomic_percent": {"Al": 11.67, "Hf": 5.45, "La": 21.79, "O": 61.09}, "method": "One cell of this glass, which learned potentials quenched from the melt and DFT then relaxed. One cell's values scatter about the glass's. Springs kept the hot anions from pairing. So fast a quench leaves more disorder than a real glass has, and the composition may really crystallise or unmix. VASP then calculated the cells in r²SCAN+rVV10 at one k-point, without spin. A cell counts as relaxed if no force is over 0.15 eV/Å. A learned potential proposes how the ions follow a strain or a field, and directions in which it slides are pinned. That can leave one cell's modulus a fifth too high. The moduli are Voigt's averages, an upper bound. Neighbours are counted within 1.32 times the cation's usual distance to its three nearest anions, and their means are over the cations. The mean bond length averages each kind of bond's median. The formation energy is from the elements' crystals and molecules, whose runs had their own cutoff and k-meshes, with no correction. The electrons' responses are plain r²SCAN's. The spectrum is of independent electrons on a finer mesh, with the empty bands raised by HSE06's shift. Tauc's line is fitted where α is 30,000 to 200,000 per cm, and no gap is given where it ends well below the cells' lowest transitions. The index is at 633 nm, from ε∞ in a finite field, with that spectrum's dispersion.", "check_against_measurements": {"summary": "Against measurements on dense films and bulk glasses of oxides and oxynitrides, this method's mean error, and its root-mean-square error in a change, were: density 1% low and 5% (45 cases); Young's modulus 18% low and 21% (29 cases); index 1% high and 3% (34 cases); dielectric constant κ 3% low and 37% (76 cases); Tauc gap 13% low and 23% (31 cases, and 1 with no value). Over amorphous materials of all sorts, they were 1% high and 2% for 50 bond lengths, and 1% high and 13% for 53 coordination numbers. No formation energy or thermal conductivity was compared.", "properties": {"density": {"bar": "met", "least_change_taken_as_resolved": "12%"}, "Young's modulus": {"bar": "missed, with an error in a change of 21% (23% among films), against a bar of 11% and 64% for predicting no change", "least_change_taken_as_resolved": "26%"}, "refractive index": {"bar": "missed, with an error in a change of 4.1% among films, against a bar of 3.5% and 19% for predicting no change", "least_change_taken_as_resolved": "7%"}, "dielectric constant κ": {"bar": "missed, with an error in a change of 37% (45% among films), against a bar of 15% and 90% for predicting no change", "least_change_taken_as_resolved": "57%"}, "Tauc gap": {"bar": "missed, with an error in a change of 23%, against a bar of 9% and 39% for predicting no change", "least_change_taken_as_resolved": "26%"}, "mean bond length": {"bar": "missed, with an error in a change of 2.7% among films, against a bar of 2% and 22% for predicting no change", "least_change_taken_as_resolved": "4%"}, "mean coordination number": {"bar": "missed, with an error in a change of 13% (15% among films), against a bar of 10% and 69% for predicting no change", "least_change_taken_as_resolved": "17%"}}}, "known_limit": "In the comparison with measurements, five of nine films with much La or Zr had a calculated κ of 1.6 to 1.8 times the measured one, though two of LaLuO₃ had a third too little. So a rise in κ that comes from adding either may not be real.", "atoms_in_the_cell": {"Al": 11, "Hf": 6, "La": 21, "O": 60}, "density_g_per_cm3": 6.218, "youngs_modulus_gpa": 99.578, "mean_coordination": 6.132, "mean_bond_length_angstrom": 2.283, "formation_energy_ev_per_atom": -3.623, "bulk_modulus_gpa": 99.283, "shear_modulus_gpa": 37.356, "failures": [], "structure_from_the_learned_potential": {"cubic_cell_side_angstrom": 11.215, "positions_angstrom": {"Al": [[3.195, 0.542, 10.049], [7.009, 4.983, 3.406], [9.734, 2.99, 3.961], [0.426, 4.599, 5.046], [4.039, 8.898, 9.653], [7.959, 6.478, 0.996], [5.892, 3.051, 5.438], [4.802, 0.443, 4.68], [3.13, 2.763, 0.322], [5.92, 3.746, 0.864], [10.931, 7.365, 6.054]], "Hf": [[10.814, 10.894, 4.511], [2.66, 7.411, 3.352], [0.627, 3.439, 9.28], [6.066, 1.091, 10.906], [5.721, 3.515, 8.384], [8.978, 9.226, 7.277]], "La": [[0.158, 11.17, 9.175], [9.439, 2.081, 7.147], [11.0, 6.772, 9.142], [8.328, 5.257, 6.25], [5.683, 7.984, 5.227], [5.973, 10.769, 7.848], [2.915, 0.258, 2.332], [6.433, 6.844, 8.923], [3.233, 3.951, 3.364], [3.031, 5.566, 6.909], [0.272, 5.458, 1.882], [11.104, 1.636, 1.072], [3.026, 6.123, 10.76], [2.526, 1.688, 6.601], [7.62, 0.76, 2.979], [9.282, 7.921, 3.442], [8.796, 3.967, 10.358], [8.421, 9.738, 10.787], [5.328, 8.918, 1.575], [2.442, 9.353, 6.909], [0.9, 9.093, 0.789]], "O": [[4.529, 3.369, 6.605], [2.919, 9.061, 2.015], [7.403, 4.709, 8.612], [0.146, 3.675, 3.516], [7.375, 9.512, 6.084], [4.208, 4.086, 0.727], [9.261, 10.208, 3.296], [1.096, 7.238, 7.077], [4.885, 7.691, 10.671], [7.093, 3.099, 6.752], [7.527, 9.006, 8.713], [6.457, 3.198, 10.472], [8.381, 6.368, 10.535], [9.32, 6.081, 1.976], [0.536, 2.019, 7.816], [5.038, 1.636, 8.951], [6.333, 2.198, 1.542], [1.713, 5.159, 8.947], [9.345, 2.237, 2.298], [10.258, 9.055, 9.053], [9.476, 7.202, 7.14], [10.459, 8.977, 5.496], [9.754, 11.058, 7.278], [2.656, 5.941, 1.882], [2.33, 2.428, 10.02], [2.512, 0.029, 8.472], [0.046, 4.015, 11.192], [5.098, 10.599, 3.33], [0.653, 0.005, 2.85], [7.441, 6.508, 4.204], [6.797, 10.851, 0.927], [3.525, 1.624, 4.236], [3.245, 7.9, 5.291], [2.146, 2.569, 1.74], [10.377, 10.679, 0.184], [6.819, 5.123, 1.571], [1.963, 5.665, 4.36], [10.589, 6.121, 4.915], [10.158, 3.71, 5.721], [9.715, 1.334, 4.783], [4.083, 1.291, 0.312], [7.462, 0.453, 9.623], [6.104, 6.346, 6.686], [2.38, 8.392, 9.724], [6.225, 1.419, 4.876], [10.188, 4.449, 8.559], [4.582, 5.097, 8.898], [10.274, 1.99, 9.925], [1.255, 11.036, 5.704], [4.733, 7.352, 3.139], [4.643, 8.706, 7.998], [5.542, 4.216, 4.105], [1.873, 11.161, 11.171], [4.624, 10.493, 10.156], [7.581, 8.121, 1.418], [8.151, 3.845, 4.073], [0.669, 6.905, 0.015], [1.737, 3.886, 6.069], [0.607, 7.816, 2.833], [4.284, 10.91, 6.158]]}}, "structure_relaxed_by_dft": {"cubic_cell_side_angstrom": 11.188, "positions_angstrom": {"Al": [[3.227, 0.575, 10.001], [6.982, 4.978, 3.401], [9.705, 2.988, 3.955], [0.437, 4.588, 5.034], [4.009, 8.884, 9.639], [7.94, 6.468, 0.987], [5.882, 3.036, 5.427], [4.804, 0.419, 4.67], [3.129, 2.755, 0.325], [5.908, 3.741, 0.869], [10.905, 7.338, 6.029]], "Hf": [[10.782, 10.867, 4.515], [2.662, 7.398, 3.326], [0.629, 3.445, 9.258], [6.059, 1.086, 10.9], [5.694, 3.506, 8.383], [8.96, 9.201, 7.25]], "La": [[0.175, 11.15, 9.144], [9.406, 2.078, 7.145], [10.99, 6.764, 9.114], [8.31, 5.236, 6.242], [5.66, 7.985, 5.21], [5.954, 10.738, 7.836], [2.905, 0.248, 2.331], [6.399, 6.831, 8.88], [3.196, 3.923, 3.373], [3.077, 5.565, 6.872], [0.278, 5.45, 1.893], [11.076, 1.629, 1.08], [3.025, 6.094, 10.731], [2.538, 1.673, 6.6], [7.609, 0.755, 2.999], [9.268, 7.896, 3.442], [8.786, 3.974, 10.337], [8.396, 9.707, 10.754], [5.339, 8.9, 1.555], [2.429, 9.306, 6.887], [0.904, 9.076, 0.762]], "O": [[4.518, 3.352, 6.594], [2.921, 9.044, 1.996], [7.37, 4.704, 8.589], [0.152, 3.65, 3.508], [7.353, 9.502, 6.061], [4.198, 4.077, 0.736], [9.229, 10.177, 3.313], [1.096, 7.214, 7.052], [4.863, 7.669, 10.642], [7.069, 3.069, 6.756], [7.501, 8.986, 8.68], [6.429, 3.193, 10.443], [8.35, 6.385, 10.492], [9.292, 6.045, 1.965], [0.534, 2.024, 7.795], [4.965, 1.616, 8.955], [6.333, 2.197, 1.544], [1.717, 5.152, 8.919], [9.31, 2.246, 2.288], [10.245, 9.041, 9.001], [9.441, 7.181, 7.101], [10.453, 8.957, 5.491], [9.719, 11.035, 7.238], [2.652, 5.938, 1.872], [2.343, 2.437, 9.984], [2.525, 0.016, 8.448], [0.053, 4.012, 11.167], [5.107, 10.542, 3.328], [0.658, 0.004, 2.854], [7.423, 6.498, 4.213], [6.801, 10.826, 0.937], [3.532, 1.604, 4.227], [3.241, 7.85, 5.279], [2.133, 2.563, 1.734], [10.344, 10.655, 0.181], [6.805, 5.122, 1.564], [1.938, 5.655, 4.334], [10.555, 6.095, 4.893], [10.141, 3.705, 5.71], [9.687, 1.338, 4.768], [4.083, 1.289, 0.331], [7.444, 0.469, 9.583], [5.98, 6.293, 6.66], [2.342, 8.388, 9.693], [6.218, 1.396, 4.893], [10.161, 4.462, 8.537], [4.557, 5.085, 8.893], [10.243, 2.002, 9.892], [1.253, 11.012, 5.711], [4.734, 7.338, 3.121], [4.611, 8.677, 7.984], [5.515, 4.193, 4.089], [1.875, 11.165, 11.126], [4.626, 10.459, 10.156], [7.59, 8.115, 1.425], [8.115, 3.833, 4.086], [0.661, 6.883, 0.019], [1.768, 3.874, 6.031], [0.604, 7.815, 2.828], [4.278, 10.844, 6.133]]}}, "run_times": ["melt and quench on the learned potential PET-MAD-S 1.6 (with VASP's single points, to correct its pressure), 6 runs (98 to 103 atoms): 7,008 to 8,843 s each on 4 vCPUs (AMD EPYC).", "r²SCAN+rVV10 relaxation in VASP, 6 runs (98 to 103 atoms): 490 to 2,051 s each on 16 vCPUs (AMD EPYC).", "r²SCAN response to a field in VASP, 4 runs (98 to 103 atoms): 2,110 to 4,389 s each on 16 vCPUs (AMD EPYC).", "r²SCAN+rVV10 force constants in VASP, 4 runs (98 to 103 atoms): 1,146 to 1,860 s each on 16 vCPUs (AMD EPYC).", "r²SCAN+rVV10 elastic constants in VASP, 6 runs (98 to 103 atoms): 1,382 to 3,424 s each on 16 vCPUs (AMD EPYC, Intel Xeon).", "HSE06 levels in VASP, 4 runs (98 to 103 atoms): 311 to 562 s each on 16 vCPUs (AMD EPYC, Intel Xeon).", "r²SCAN optical spectrum in VASP, 4 runs (98 to 103 atoms): 703 to 1,565 s each on 16 vCPUs (AMD EPYC, Intel Xeon).", "r²SCAN response to a field in VASP (again, by damped steps, as the Born charges had missed their sum rule) (98 atoms): 4,381 s on 16 vCPUs (AMD EPYC)."]}